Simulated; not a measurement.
{"formula": "LaAu3Ga2", "space_group": "C2/m", "property": "relaxed structure and formation energy", "method": {"name": "r²SCAN", "program": "our DFT code", "known_error": "On alloys and other crystals with few anions or none in our tests, it missed measured formation enthalpies by 0.05 eV per atom and volumes by 1.5% on average. Its competing phases and elements may have used any of our builds. Put on one zero, their energies agreed within 0.13 meV per atom in nine of ten, but about one magnetic run in fifty ended in another state."}, "notes": ["The values with spin–orbit coupling rest on a further run, with no atom moved. All the others leave it out. In our tests on six compounds, our DFT code and VASP differed by 0.01 eV per atom on average in the coupling's effect on the formation energy.", "The hull is built from a list of measured and predicted phases of these elements, in the same method. Most of those were relaxed by a learned potential and then loosely by DFT, which in a few left the potential's cell as it was.", "In our tests the cohesive energies of 22 transition metals missed by 0.4 eV per atom on average, and a compound carries its elements' errors in proportion.", "The states at the Fermi level are averaged over about 0.1 eV.", "A label such as Au1 counts that element's sites, in the structure's order.", "The formation energy is relative to double hcp La, fcc Au and α-Ga."], "values": {"formation_energy_eV_per_atom": -0.598, "energy_above_hull_meV_per_atom": 58, "cohesive_energy_eV_per_atom": 3.91, "band_gap_eV": 0.0, "states_at_fermi_level_per_eV_per_atom": 0.49, "unenhanced_sommerfeld_coefficient_mJ_per_K2_per_mol_of_atoms": 1.14, "density_g_per_cm3": 11.6, "volume_Å3_per_atom": 20.73, "magnetic_order": "none", "formation_energy_with_spin_orbit_eV_per_atom": -0.608, "band_gap_with_spin_orbit_eV": 0.0, "states_at_fermi_level_with_spin_orbit_per_eV_per_atom": 0.48, "dimensions_of_bonding": 3, "is_polar": false, "nearest_neighbours_Å": {"Ga–Ga": 2.49, "Au–Ga": 2.55, "La–Au": 3.27}, "neighbours": {"La": "8 Au at 3.27 to 3.55 Å and 7 Ga (2 at 3.32, 3 at 3.38 and 2 at 3.49 Å)", "Au1": "3 Ga (2 at 2.55 and 1 at 2.64 Å), 7 Au (1 at 2.79 and 6 at 3.17 to 3.35 Å) and 2 La at 3.41 and 3.43 Å", "Au2": "4 Ga (1 at 2.56, 1 at 2.61 and 2 at 2.86 Å), 5 Au (1 at 2.90, 2 at 3.04 and 2 at 3.17 Å) and 3 La (2 at 3.27 and 1 at 3.55 Å) [distorted cuboctahedron]", "Au3": "3 Ga (1 at 2.58 and 2 at 2.63 Å), 5 Au (1 at 2.90, 2 at 3.24 and 2 at 3.35 Å) and 3 La (2 at 3.27 and 1 at 3.44 Å)", "Ga1": "6 Au at 2.56 to 2.86 Å and 3 La (2 at 3.32 and 1 at 3.38 Å)", "Ga2": "1 Ga at 2.49 Å, 4 Au (2 at 2.55, 1 at 2.58 and 1 at 2.61 Å) and 4 La (2 at 3.38 and 2 at 3.49 Å)"}, "lowest_mixture_of_other_formulas": [{"formula": "LaAu3Ga3", "space_group": "Pmmn", "share_of_atoms": 0.64, "formation_energy_eV_per_atom": -0.613, "structure_is_by_analogy": true}, {"formula": "La14Au51", "space_group": "P-6", "share_of_atoms": 0.212, "formation_energy_eV_per_atom": -0.712, "structure_is_from": "the Materials Project"}, {"formula": "LaAu2Ga2", "space_group": "P4/nmm", "share_of_atoms": 0.147, "formation_energy_eV_per_atom": -0.76, "structure_is_from": "Alexandria"}], "energy_above_that_mixture_meV_per_atom": 58}, "structure": {"cell": {"a": 16.885, "b": 4.419, "c": 7.496, "beta": 117.17}, "sites": [["La", "4i", 0.1507, 0, 0.2218], ["Au", "4i", 0.0349, 0, 0.7081], ["Au", "4i", 0.3193, 0, 0.0634], ["Au", "4i", 0.3792, 0, 0.4929], ["Ga", "4i", 0.191, 0, 0.7063], ["Ga", "4i", 0.4878, 0, 0.1518]], "relaxed_in": "r²SCAN", "before_relaxation": {"source": "a calculated one from the Alexandria database", "space_group": "C2/m", "cell": {"a": 16.822, "b": 4.504, "c": 7.427, "beta": 115.23}, "sites": [["La", "4i", 0.1477, 0, 0.2153], ["Au", "4i", 0.0394, 0, 0.7097], ["Au", "4i", 0.3186, 0, 0.0636], ["Au", "4i", 0.3749, 0, 0.4939], ["Ga", "4i", 0.1966, 0, 0.7003], ["Ga", "4i", 0.4898, 0, 0.1597]]}}, "notes_on_the_results": {"notes": ["DFT reaches this structure both by itself and after a learned potential has taken the relaxation's first steps. No distortion of lower symmetry was looked for, except any that an order of spins or orbitals brings, so the crystal may be unstable against one.", "Another structure of this formula, one from Alexandria in space group C2/m too but with its atoms arranged differently, lies 45 meV per atom below the crystal. That structure has a formation energy of −0.643 eV per atom and 20.4 Å³ per atom, and is listed with 18 atoms in its primitive cell. On its own mesh of k-points, that structure's gap is zero in r²SCAN.", "No lower state came from starting with parallel or opposed spins."]}, "run_times": {"relaxation_and_ground_state": ["The learned potential PET-MAD, first guess at the structure, which DFT may not use (12 atoms): 12 s on 4 vCPUs (AMD EPYC).", "Our DFT code, r²SCAN single point, 4 runs (12 atoms): from 21 s (128 k-points, light settings) to 39 s (48 k-points, spin-polarised) on 4 vCPUs (Intel Xeon), summing to 1.9 min.", "Our DFT code, r²SCAN single point, 9 runs: from 18 s (12 atoms, 135 k-points, spin-polarised, light settings) to 47 s (24 atoms, 64 k-points, spin-polarised, light settings) on 16 vCPUs (Intel Xeon), summing to 4.2 min.", "Our DFT code, r²SCAN relaxation, 2 runs (12 atoms): 13 s (60 k-points, 4 steps) and 23 s (160 k-points, 6 steps) on 16 vCPUs (Intel Xeon).", "Our DFT code, r²SCAN single point with band energies (12 atoms, 192 k-points, bands at 282 k-points): 32 s on 16 vCPUs (Intel Xeon).", "Our DFT code, r²SCAN single point with density of states (12 atoms, 80 k-points, 640-point k-mesh for the density of states): 17 s on 16 vCPUs (Intel Xeon).", "Our DFT code, r²SCAN+SOC single point with density of states (12 atoms, 80 k-points, 640-point k-mesh for the density of states): 97 s on 16 vCPUs (Intel Xeon).", "Together these used 2.1 vCPU-hours."]}}